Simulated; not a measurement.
{"formula": "Fe2Co13", "space_group": "P-1", "property": "surface energy and work function", "of": {"face": "(-1 1 3)", "termination": "Fe2Co13, with Fe2Co13 at 2.04 Å beneath it as cut"}, "method": {"name": "r²SCAN on a slab", "program": "dft", "known_error": "In our r²SCAN tests on four faces of Fe and Ni, work functions were 0.25 to 1.0 eV too low, and Fe's mean surface energy matched measurement; other magnets' are untested."}, "notes": ["The slab was started in the crystal's magnetic order, and no other was tried at the face.", "The surface stress is rough: in our test on one face of a metal, it went from 0.8 to 1.9 N/m with the mesh and the thickness.", "The moments are sizes, for each element's outermost atoms, however deep those lie. Each is within a sphere whose radius is about 0.4 of its atom's shortest bond, so a change in that bond at the face changes the value by that alone.", "The cut breaks 40.9 Co–Co (2.45 to 2.54 Å) and 14.9 Fe–Co (2.47 to 2.54 Å) bonds per nm², for the two new faces together.", "The slab is bare and stoichiometric. A learned potential (PET-OMat) chose its cut and starting positions, from which r²SCAN relaxed it. A reconstruction may have been missed, and no other thickness was tried.", "The remaining notes are on the crystal's structure and ground state.", "r²SCAN puts the magnetic metals Cr, Fe and Co too low in energy beside many of their compounds, so one that has been made can seem unstable, most of all where that element is among its competing phases.", "r²SCAN can give a metal moments that are too large, or that the real one lacks, and can choose the wrong order."], "structure": {"cell": {"a": 4.302, "b": 5.57, "c": 7.488, "alpha": 102.77, "beta": 106.33, "gamma": 97.58}, "sites": [["Fe", "2i", 0.4003, 0.7958, 0.5344], ["Co", "1a", 0, 0, 0], ["Co", "2i", 0.0092, 0.0028, 0.6702], ["Co", "2i", 0.1895, 0.3967, 0.2624], ["Co", "2i", 0.2018, 0.401, 0.9335], ["Co", "2i", 0.2051, 0.4005, 0.6035], ["Co", "2i", 0.3947, 0.7973, 0.1952], ["Co", "2i", 0.4043, 0.8002, 0.8699]], "relaxed_in": "r²SCAN", "starting_structure": "a calculated one from the Alexandria database", "slab": {"atoms": 90, "thickness_A": 12.2, "surface_cell": {"a": 6.57, "b": 12.49, "gamma": 100.8}}}, "values": {"surface_energy_J_per_m2": 2.43, "work_function_eV": 5.05, "tensile_surface_stress_averaged_over_directions_N_per_m": 2.5, "outer_atoms_move_out_from_slab_middle_A": {"Co": -0.06, "Fe": 0.01}, "moment_within_spheres_of_topmost_atoms_μB": {"Co": 1.98, "Fe": 3.08}, "their_moment_within_spheres_in_the_crystal_μB": {"Co": 1.93, "Fe": 2.91}}, "ground_state": {"method": "r²SCAN", "program": "dft", "energy_above_hull_meV_per_atom": 54, "magnetic_order": "ferromagnetic"}, "run_times": {"this_property": ["The learned potential PET-OMat, first guess at the structure, which DFT may not use (15 atoms): 10 s on 4 vCPUs (AMD EPYC).", "The learned potential PET-OMat, screening and relaxations of candidate slabs, 3 runs (at most 96 atoms): from 25 s (1 face) to 3.6 min (19 faces) on 16 vCPUs, summing to 4.5 min.", "r²SCAN relaxation in a fixed cell, 2 runs (90 atoms, 18 k-points, spin-polarised, cell with vacuum): 10 min (7 steps) and 14 min (9 steps) on 16 vCPUs (Intel Xeon).", "r²SCAN single point, 2 runs (90 atoms, spin-polarised, cell with vacuum): 15 min (45 k-points) and 18 min (39 k-points) on 16 vCPUs (Intel Xeon).", "r²SCAN single point, 2 runs (15 atoms, spin-polarised): 14 s (1,248 k-points) and 14 s (1,440 k-points) on one H100 GPU.", "r²SCAN single point, 2 runs (spin-polarised): 3.5 min (15 atoms, 1,280 k-points) and 5.7 min (90 atoms, 40 k-points, cell with vacuum) on 16 vCPUs.", "r²SCAN relaxation in a fixed cell (90 atoms, 20 k-points, spin-polarised, cell with vacuum, 5 steps): 4.4 min on 16 vCPUs (AMD EPYC).", "Together these used 20 vCPU-hours and 28 s of an H100.", "These runs were for 3 cuts of its faces together."]}}